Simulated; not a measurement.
{"film": "amorphous InGaZnO₄", "defect": "one added H", "method": "Plane-wave PAW DFT in VASP 6.6.1, with the potentials In_d, Ga_d_GW, Zn, O and H, at 450 eV, in a periodic amorphous cell of about 72 metal atoms, made self-consistent at the one k-point (¼, ¼, ¼). Each run begins with a rough one in PBEsol, which in a charged cell gives a BRMIX warning, as it starts from neutral atoms. Every run is a single point at a structure that r²SCAN relaxed in our DFT code, in a cell that a learned potential had quenched. A defect's structure is a minimum from a search about one site. It needn't be the lowest there, nor its charge the stable one. The cell has one defect for about 100 O, and a uniform background cancels any charge. Its O are matched to the perfect film's by the least movement, which also names any vacant site, and a distance from the defect is from the nearest of that site and its H. r²SCAN and LAK are meta-GGAs, and HSE06 is a screened hybrid. A quadrupole coupling, as NMR sees it, is C_Q = eQV_zz/h, where V_zz is the largest principal value in size of the electric field gradient at the nucleus, with the atoms at rest and no spin. η is that tensor's asymmetry, from 0 to 1, and near 1 the sign of C_Q means little. Q is 2.85783 for ²H, −25.58 for ¹⁷O, 772 for ¹¹⁵In, 107 for ⁷¹Ga and 122 for ⁶⁷Zn, in mb (Pyykkö, Mol. Phys. 116, 1328, 2018), the last good to 8%. The cores are frozen, so their polarisation is left out. The atoms described are any H, any hydroxyl's O, the nearest metal to any H on metal and, where electrons are trapped, the nearby metal or pair of metals whose spheres gain most s electrons in r²SCAN. Beside an H, those must also match the metals that hold the electrons in our DFT code. If that leaves no O or no metal, the most changed one is added, which is that within 4 Å whose 1s level the defect moves most, up or down. In, Ga and Zn count as bonded to O within 2.65, 2.35 and 2.5 Å, and to H within 2.45, 2.2 and 2.25, and H to O within 1.3.", "film's_making": "The film is modelled by 8 cubic, periodic and stoichiometric cells of 168 atoms, with no surface and no hydrogen of their own. A learned potential cooled each from a melt, at 10 K/ps from 1,900 to 700 K, at no pressure. r²SCAN relaxed the cells to zero pressure, though a cube keeps a shear stress of about 1 GPa, and aged them: it put a vacancy (neutral, and +2) or a proton at each O, or a hydride beside each metal atom, relaxed, undid that and relaxed again, and kept any form that was over 0.04 eV lower with no O–O or metal–metal bond. A wider search can still find lower ones. A sputtered or ALD film isn't made so, and its structure may differ.", "known_errors": "Against PySCF's r²SCAN with all electrons in 11 small molecules, the gradients at In, Ga and Zn were on average 10 to 12% too small with the usual potentials, and 2 to 4% with semicore ones, which free the next s and p shells. With either they were about 4% too small at O, and 3% too large at H. In four cells of amorphous InGaZnO₄, semicore potentials raised In's by 10%, Ga's by 9% and Zn's by 4%. No value here is corrected for that. In five defects' cells with the usual potentials, a cutoff of 600 eV or four k-points moved an element's in r²SCAN by under 1% on average. No larger cell was tried, and no second code has repeated a film.", "lab_check": "Against seven measured couplings of Zn, Ga and O in crystalline oxides and hydroxides, r²SCAN's median miss was 20%, which misses our bar of 15%, LAK's 20% and HSE06's 18%. r²SCAN's were 20 to 26% too small at three Ga, 43% at the one Zn, and up to 17% too large at three O. With semicore potentials, which we tried afterwards, its median miss was 18%. We found none at In or H, or in a film.", "series": "Quadrupole couplings: added H atoms in amorphous InGaZnO₄", "cell": {"name": "cell 5, site 74", "atoms_with_no_defect": "In24 Ga24 Zn24 O96", "side_Å": 12.84, "film's_density_g/cm³": 5.84}, "charge": "−1", "hydrogen_is": "H on metal", "atoms_within_4_Å_of_the_defect_or_described_below,_by_their_numbers_in_this_cell,_xyz_in_Å": "H 168: 0.00 0.00 0.00; Ga 29: -1.64 0.13 -0.13; Zn 49: 0.94 -1.40 0.24; O 141: -1.47 0.80 1.66; O 91: -1.52 -0.99 -1.73; O 75: 0.80 1.80 -1.58; O 107: 2.47 -0.39 -0.63; O 133: -0.58 -2.40 1.03; Zn 62: 0.17 1.74 2.17; O 162: -2.32 1.62 -1.01; O 165: 1.90 1.91 1.34; Ga 45: 2.04 0.46 -2.24; Zn 60: -1.78 -1.13 2.38; O 137: -2.96 -1.12 0.54; Ga 27: 1.72 2.71 -0.27; Zn 67: -0.94 1.82 -2.50; O 74: 1.06 -2.77 -1.35; O 127: 1.99 -1.65 2.09; Zn 50: -0.08 -1.96 -2.74; In 10: -2.07 -2.79 -0.57; O 83: 0.98 0.40 3.38; In 14: 2.93 0.29 2.07; O 108: 1.01 -0.42 -3.48; Zn 59: 3.02 -2.28 -1.25", "about_this_form": ["This form came from a search for H on metal, which usually isn't the lowest at this charge: in r²SCAN a hydroxyl beside a metal–metal bond is often lower."], "nuclei": [{"nucleus": "²H of atom 168", "is": "an H on metal", "neighbours_(and_how_many_O_each_metal_has)": "Ga at 1.65 Å (4 O), Zn at 1.70 Å (4 O); nearest O at 2.36 and 2.51 Å", "C_Q_MHz": {"r²SCAN": 0.073, "LAK": 0.076, "HSE06": 0.076}, "η": {"r²SCAN": 0.28, "LAK": 0.28, "HSE06": 0.28}}, {"nucleus": "¹⁷O of atom 91", "is": "the most changed O within 4 Å", "neighbours_(and_how_many_O_each_metal_has)": "Zn at 1.93 Å (4 O), Ga at 1.96 Å (4 O), Zn at 2.01 Å (5 O), In at 2.21 Å (6 O)", "from_the_defect_Å": 2.51, "in_the_perfect_film": "Ga at 1.85 Å (4 O), Zn at 1.98 Å (4 O), Zn at 2.04 Å (5 O), In at 2.25 Å (6 O)", "moved_from_there_Å": 0.11, "in_the_perfect_film_in_r²SCAN": {"C_Q_MHz": -2.5, "η": 0.75}, "C_Q_MHz": {"r²SCAN": 1.76, "LAK": 1.67, "HSE06": 1.8}, "η": {"r²SCAN": 0.94, "LAK": 0.98, "HSE06": 0.93}}, {"nucleus": "⁷¹Ga of atom 29", "is": "the nearest metal to an H on metal", "neighbours": "O at 1.86, 1.92, 1.94 and 1.96 Å; H at 1.65 Å; nearest metal Zn at 2.81 Å", "from_the_defect_Å": 1.65, "in_the_perfect_film": "O at 1.81, 1.82, 1.85 and 1.87 Å; nearest metal Zn at 2.86 Å", "moved_from_there_Å": 0.2, "in_the_perfect_film_in_r²SCAN": {"C_Q_MHz": 16.8, "η": 0.47}, "C_Q_MHz": {"r²SCAN": 6.5, "LAK": 6.7, "HSE06": 6.7}, "η": {"r²SCAN": 0.43, "LAK": 0.4, "HSE06": 0.45}}], "other_atoms_within_4_Å": {"columns": "the atom (and its neighbours), its distance from the defect in Å, C_Q in MHz in the perfect film in r²SCAN, the same here in r²SCAN, LAK and HSE06, and η here in r²SCAN", "rows": ["Zn 49 (4 O and 1 H, was 5 O) 1.70 -31.5 -20.4 -20.6 -21.0 0.36", "O 141 (Ga2Zn2, was GaZn3) 2.36 -2.36 -1.99 -1.86 -2.10 0.32", "O 75 (Ga2Zn) 2.53 5.91 6.36 6.00 6.52 0.54", "O 107 (GaZn2) 2.58 -4.40 -4.48 -4.32 -4.65 0.38", "O 133 (InGaZn2) 2.68 -1.75 -1.91 -1.86 -1.98 0.58", "Zn 62 (4 O) 2.79 -13.5 -21.3 -21.5 -22.5 0.67", "O 162 (Ga2Zn) 3.00 3.40 -2.74 -2.52 -2.92 0.93", "O 165 (InGaZn) 3.01 4.67 4.99 4.66 5.17 0.55", "Ga 45 (4 O) 3.07 19.2 18.1 18.4 18.8 0.62", "Zn 60 (6 O) 3.18 16.0 15.9 16.3 16.0 0.62", "O 137 (InGa2Zn) 3.21 2.06 -2.38 -2.29 -2.47 0.61", "Ga 27 (4 O) 3.22 10.6 12.8 12.8 13.1 0.48", "Zn 67 (4 O) 3.23 -18.4 -16.7 -17.0 -17.3 0.77", "O 74 (InZn3) 3.25 2.93 2.73 2.53 2.88 0.60", "O 127 (In2GaZn) 3.33 2.10 2.32 2.20 2.46 0.23", "Zn 50 (5 O) 3.38 -13.2 -8.2 -8.4 -8.4 0.59", "In 10 (6 O) 3.52 -206 -210 -208 -223 0.64", "O 83 (In2GaZn) 3.54 2.82 3.01 2.85 3.12 0.79", "In 14 (5 O) 3.60 -254 -285 -283 -300 0.71", "O 108 (InGaZn) 3.65 -4.53 -4.62 -4.30 -4.89 0.96", "Zn 59 (4 O) 3.98 -16.1 -17.4 -17.6 -18.2 0.50"]}, "run_times": ["r²SCAN ground state, with core levels and field gradients, in VASP, 2 runs (168 to 169 atoms): 502 to 1,248 s each on 16 vCPUs (AMD EPYC).", "LAK ground state, with core levels and field gradients, in VASP (169 atoms): 836 s on 16 vCPUs (AMD EPYC).", "HSE06 ground state, with core levels and field gradients, in VASP (169 atoms): 3,035 s on 16 vCPUs (AMD EPYC)."]}